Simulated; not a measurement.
{"formula": "Na2NiNpO6", "space_group": "I4/mmm", "property": "effective masses", "method": {"name": "r²SCAN+U without spin–orbit coupling or phonons, as the bare bands' conductivity masses, averaged over each edge's carriers at 300 K", "program": "The DFT code and BoltzTraP2 26.3.1", "known_error": "We have no test on magnets or on f bands, whose masses depend strongly on the functional and the U."}, "notes": ["A carrier's mass is the harmonic mean over directions.", "The distance to the next band is the least at one k-point, among the states within 0.1 eV of the edge.", "A density-of-states mass is that of one band with both spins which would hold as many carriers.", "The moments are held in their order, which a real crystal may have lost at 300 K. Another order, even of nearly the same energy, can halve or double a heavy mass.", "Values are capped at 50 mₑ. A heavier mass is only rough, and the interpolation's noise can make it far too light.", "These masses can depend strongly on the U, and with the same U two codes differed by a quarter in one of our tests. Real carriers in such a crystal may hop as small polarons, which are left out.", "In reality an actinide's 5f bands are much changed by spin–orbit coupling and by correlation, which are left out, so the figures for any edge that is made of them are only a rough guide.", "Coordinates of k are in the reciprocal axes of the conventional cell.", "The remaining notes are on the crystal's structure and ground state.", "In our tests on oxides, the gap in r²SCAN with a U missed measured ones by 0.5 eV on average, and was about as often too wide as too narrow.", "With spin–orbit coupling a gap in r²SCAN+U is usually too narrow, so it needn't be nearer the real one than the gap without.", "r²SCAN+U can choose the wrong magnetic order, or give one to a crystal that really has none.", "With a U, an order of the d orbitals can distort a crystal far more than it really does."], "caution": "Some of these results are doubtful; see the notes after them.", "structure": {"cell": {"a": 5.507, "c": 8.026}, "sites": [["Na", "4d", 0, 0.5, 0.25], ["Ni", "2a", 0, 0, 0], ["Np", "2b", 0, 0, 0.5], ["O", "4e", 0, 0, 0.26], ["O", "8h", 0.2399, 0.2399, 0]], "relaxed_in": "r²SCAN+U (U = 2.4 eV on Ni)", "starting_structure": "a calculated one from the Alexandria database"}, "values": {"electron_mass_mₑ": 1.7, "electron_masses_by_direction_mₑ": {"in the ab plane": 1.1, "along c": "over 50"}, "electron_density_of_states_mass_mₑ": 2.9, "effective_density_of_conduction_states_at_300_K_per_cm3": 1.2e+20, "conduction_bottom_at": "zone-boundary point k = (0, 0, 1)", "distance_to_the_next_conduction_band_of_its_spin_eV": 0.18, "distance_to_the_conduction_bottom_of_the_other_spin_eV": 0.36, "hole_mass_mₑ": 1.8, "hole_masses_by_direction_mₑ": {"in the ab plane": 2.4, "along c": 1.2}, "hole_density_of_states_mass_mₑ": 3.2, "effective_density_of_valence_states_at_300_K_per_cm3": 1.5e+20, "valence_top_at": "zone-boundary point k = (0.5, 0, 0.5)", "distance_to_the_next_valence_band_of_its_spin_eV": 0.61, "distance_to_the_valence_top_of_the_other_spin_eV": 0.38}, "ground_state": {"method": "r²SCAN+U", "program": "dft", "energy_above_hull_meV_per_atom": 124, "magnetic_order": "ferromagnetic", "kind_of_order_is_decided_in_this_method": false}, "notes_on_the_results": {"notes": ["Electrons, whose edge lies at the zone-boundary point k = (0, 0, 1): 1.12 mₑ in the ab plane and 430 along c, with a harmonic mean of 1.68. Their density-of-states mass, that of one band with both spins which would hold as many carriers as all their valleys do, is 2.91 mₑ. At the edge's own wavevector, the next band of its spin lies 0.31 eV higher. Among the states within 0.1 eV of the edge, that vertical distance falls to about 0.18 eV. The other spin's edge lies about 0.36 eV higher.", "HSE06 puts the conduction bottom near k = (0.2, 0.2, 0), so the electrons' masses may differ from these.", "The gap of these bands, 0.44 eV, is well under HSE06's, 1.89, but HSE06 can overstate the gaps of such compounds, so either may be the nearer.", "The real crystal may be a metal, without these band edges.", "The remaining notes are on the crystal's structure and ground state.", "The crystal's relaxation began in space group Fm-3m with 10 atoms in the primitive cell, and didn't keep that symmetry.", "The magnetic order is undecided, since the lowest states are too close to rank with confidence."]}, "run_times": {"this_property": ["r²SCAN+U single point with band energies (10 atoms, 7×7×7 k-mesh, bands at 50 k-points, spin-polarised): 53 s on 4 vCPUs (Intel Xeon).", "r²SCAN+U single point with band energies, 4 runs (10 atoms, 7×7×7 k-mesh, spin-polarised): from 10 s (bands at 277 k-points) to 32 s (bands at 250 k-points) on 16 vCPUs, summing to 77 s.", "BoltzTraP2, band interpolation and Boltzmann transport (10 atoms, 6 bands, 537 irreducible k-points): 9 s on 4 vCPUs (Intel Xeon).", "Together these used 25 vCPU-minutes."]}}